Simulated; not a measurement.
{"formula": "BaCuAs2", "space_group": "Cmcm", "property": "electric field gradients and quadrupole couplings", "method": {"name": "r²SCAN", "program": "dft", "known_error": "In our tests on 74 crystals, 83 quadrupole couplings of various elements lay typically 10% from the measured ones, and within 25% four times in five, though small ones can be far off."}, "notes": ["The gradients are for atoms at rest. Vzz is the tensor's principal value of largest size. A coupling is the size of eQVzz/h, for the isotope's tabulated quadrupole moment Q (Stone, IAEA, INDC(NDS)-0833, 2021). A site's number counts its element's sites in the structure's order."], "caution": "Some of these results are doubtful; see the notes after them.", "values": {"sites": {"Ba": {"Vzz_1e21_V_per_m2": 1.25, "asymmetry": 0.3, "isotope": "137Ba", "quadrupole_coupling_size_MHz": 7.15, "highest_NQR_line_MHz": 3.63}, "Cu": {"Vzz_1e21_V_per_m2": -0.6, "asymmetry": 0.4, "Vzz_axis": "along b (towards a neighbouring As)", "isotope": "63Cu", "quadrupole_coupling_size_MHz": 3.21, "highest_NQR_line_MHz": 1.65}, "As1": {"Vzz_1e21_V_per_m2": 28.5, "asymmetry": 0.61, "isotope": "75As", "quadrupole_coupling_size_MHz": 214, "highest_NQR_line_MHz": 114}, "As2": {"Vzz_1e21_V_per_m2": -20.4, "asymmetry": 0.29, "isotope": "75As", "quadrupole_coupling_size_MHz": 153, "highest_NQR_line_MHz": 77.6}}}, "structure": {"cell": {"a": 4.713, "b": 17.069, "c": 4.543}, "sites": [["Ba", "4c", 0, 0.1051, 0.25], ["Cu", "4c", 0, 0.3128, 0.25], ["As", "4c", 0, 0.463, 0.25], ["As", "4c", 0, 0.7501, 0.25]], "relaxed_in": "r²SCAN", "starting_structure": "a calculated one from the Alexandria database"}, "ground_state": {"method": "r²SCAN", "program": "dft", "energy_above_hull_meV_per_atom": 20, "magnetic_order": "none"}, "notes_on_the_results": {"notes": ["At Cu, a coarser mesh of k-points changes the gradient by 10%.", "By Löwdin's projections, Cu's d orbitals hold 9.70 electrons, and dxy + dx²−y² − (dxz + dyz)/2 − dz² is −0.05, with z along the axis of Vzz. These counts move charge from anions to cations, so they compare only between sites with like neighbours, and to about 0.03 electron. A positive imbalance makes Vzz more positive, but uneven p orbitals, which aren't counted, often outweigh it.", "At Ba, As1 and As2, a coarser mesh of k-points may change the gradient by up to a quarter, or by 0.04 × 10²¹ V/m² where it is small."]}, "run_times": {"this_property": ["r²SCAN single point with electric field gradients, 2 runs (8 atoms): 19 s (1,080 k-points) and 36 s (2,160 k-points) on 16 vCPUs (AMD EPYC).", "r²SCAN single point (8 atoms, 512 k-points): 44 s on 4 vCPUs (AMD EPYC).", "Together these used 18 vCPU-minutes."]}}